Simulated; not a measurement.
{"formula": "Tl3Sr2NpS6", "space_group": "C2/m", "property": "relaxed structure and formation energy", "method": {"name": "r²SCAN+rVV10", "program": "dft", "known_error": "On compounds of Pa to Cm in our tests, with or without rVV10, it missed over 50 measured formation enthalpies by 0.07 to 0.08 eV per atom and 147 volumes by 2.2% on average."}, "notes": ["A learned potential took the relaxation's first steps, and DFT finished it. No distortion of lower symmetry was looked for, except any that an order of spins or orbitals brings, so the crystal may be unstable against one.", "The values with spin–orbit coupling rest on a further run, with no atom moved and the spins started along c. All the others leave it out. With Pa to Cm we haven't tested the coupling's effect on the formation energy against measurement, and it can differ much between functionals and between programs.", "The hull is built from a list of measured and predicted phases of these elements, in the same method. Most of those were relaxed by a learned potential and then loosely by DFT, which in a few left the potential's cell as it was.", "In our tests the cohesive energies of Th to Cm missed by up to 1 eV per atom.", "Without spin–orbit coupling, which lowers free atoms of Tl, Pb, Bi and Po, the cohesive energy is too high.", "A label such as Tl1 counts that element's sites, in the structure's order.", "Our list of phases has no other structure of this formula, so none was compared.", "A partly filled 5f shell has several states in r²SCAN, and a calculation can end in one that is up to 0.1 eV per atom above the lowest, with another gap and another ranking of the magnetic orders.", "The moments on neptunium are the spins alone, without the orbital moment, which opposes the spin and is usually as large or larger. The real moments on neptunium, and their order, may be quite different, or they may vanish.", "Neptunium has no stable isotope, so this crystal is radioactive.", "r²SCAN+rVV10 can choose the wrong magnetic order, or give one to a crystal that really has none."], "structure": {"cell": {"a": 7.288, "b": 12.475, "c": 7.667, "beta": 108.08}, "sites": [["Tl", "2a", 0, 0, 0], ["Tl", "4g", 0, 0.3315, 0], ["Sr", "4h", 0, 0.1646, 0.5], ["Np", "2d", 0, 0.5, 0.5], ["S", "4i", 0.2736, 0, 0.7203], ["S", "8j", 0.2157, 0.3526, 0.7042]], "relaxed_in": "r²SCAN+rVV10", "before_relaxation": {"source": "a calculated one from the Alexandria database", "space_group": "C2/m", "cell": {"a": 7.351, "b": 12.671, "c": 7.748, "beta": 108.05}, "sites": [["Tl", "2a", 0, 0, 0], ["Tl", "4g", 0, 0.3347, 0], ["Sr", "4h", 0, 0.166, 0.5], ["Np", "2d", 0, 0.5, 0.5], ["S", "4i", 0.2739, 0, 0.7123], ["S", "8j", 0.2147, 0.3531, 0.7017]]}}, "values": {"formation_energy_eV_per_atom": -1.445, "energy_above_hull_meV_per_atom": 43, "cohesive_energy_eV_per_atom": 4.3, "band_gap_eV": 0.77, "gap_is_direct": false, "least_direct_gap_eV": 0.85, "density_g_per_cm3": 6.1, "volume_Å3_per_atom": 27.61, "magnetic_order": "antiferromagnetic", "kind_of_order_is_decided_in_this_method": true, "net_moment_μB_per_formula_unit": 0.0, "formation_energy_with_spin_orbit_eV_per_atom": -1.415, "band_gap_with_spin_orbit_eV": 0.68, "dimensions_of_bonding": 3, "is_polar": false, "nearest_neighbours_Å": {"Np–S": 2.6, "Sr–S": 2.97, "Tl–S": 3.09}, "neighbours": {"Tl1": "6 S (4 at 3.15 and 2 at 3.35 Å) [TlS₆ octahedron, angles 72 to 108°]", "Tl2": "6 S (2 at 3.09, 2 at 3.15 and 2 at 3.43 Å) [TlS₆ octahedron, uneven bonds, angles 74 to 101°]", "Sr": "6 S (2 at 2.97, 2 at 2.98 and 2 at 2.99 Å) [SrS₆ octahedron, angles 76 to 97°]", "Np": "6 S (4 at 2.60 and 2 at 2.70 Å) [NpS₆ octahedron]", "S1": "1 Np at 2.70 Å, 2 Sr at 2.99 Å and 3 Tl (2 at 3.09 and 1 at 3.35 Å)", "S2": "1 Np at 2.60 Å, 2 Sr at 2.97 and 2.98 Å and 3 Tl (2 at 3.15 and 1 at 3.43 Å)"}, "lowest_mixture_of_other_formulas": [{"formula": "Tl4NpS4", "space_group": "C2/m", "share_of_atoms": 0.562, "formation_energy_eV_per_atom": -0.96, "structure_is_from": "Alexandria"}, {"formula": "SrS", "space_group": "Fm-3m", "share_of_atoms": 0.312, "formation_energy_eV_per_atom": -2.489, "structure_is_from": "the Materials Project"}, {"formula": "SrNp2S5", "space_group": "P2_1/c", "share_of_atoms": 0.083, "formation_energy_eV_per_atom": -2.039, "structure_is_by_analogy": true}, {"formula": "S", "share_of_atoms": 0.042}], "energy_above_that_mixture_meV_per_atom": 43}, "notes_on_the_results": {"notes": ["Through its 6 S, each Tl shares edges with 6 Tl, 4 Sr and 2 Np, and corners with 4 Sr and 2 Np. Through its 6 S, Sr shares edges with 6 Tl, 3 Sr and 3 Np, and corners with 6 Tl. Through its 6 S, Np shares edges with 6 Tl and 6 Sr, and corners with 6 Tl.", "The formation energy is relative to hcp Tl, fcc Sr (ferromagnetic in r²SCAN+rVV10, unlike the real metal; the moments lower that metal by about 8 meV per Sr atom), α-Np and orthorhombic S₈.", "Its gap is called direct or indirect in the zone of the magnetic cell, which is twice as large as the crystal's primitive cell and folds its bands. r²SCAN puts the filled 5f levels of neptunium too high and the empty ones too low, so the real gap may be much wider than r²SCAN's.", "Spin–orbit coupling changes the gap by at most a third, and on average narrows the direct gaps by under a third of the least one, so the bands are taken not to be inverted by it."]}, "run_times": {"relaxation_and_ground_state": ["The learned potential PET-OMat, first guess at the structure, which DFT may not use (12 atoms): 10 s on 4 vCPUs (Intel Xeon).", "r²SCAN+rVV10 single point, 7 runs (12 atoms): from 41 s (32 k-points, light settings) to 2.2 min (40 k-points, spin-polarised, light settings) on 4 vCPUs (Intel Xeon), summing to 12 min.", "r²SCAN+rVV10 single point, 6 runs (spin-polarised): from 21 s (24 atoms, 21 k-points, light settings) to 2.0 min (12 atoms, 192 k-points) on 16 vCPUs, summing to 6.4 min.", "r²SCAN+rVV10 relaxation, 4 runs (spin-polarised): from 74 s (12 atoms, 120 k-points, 2 steps) to 3.8 min (24 atoms, 60 k-points, 2 steps) on 16 vCPUs, summing to 11 min.", "r²SCAN+rVV10 single point with band energies, 3 runs (24 atoms, spin-polarised): from 3.1 min (60 k-points, bands at 47 k-points) to 5.0 min (60 k-points, bands at 76 k-points) on 16 vCPUs, summing to 12 min.", "r²SCAN+rVV10+SOC single point with band energies, 2 runs (24 atoms, 24 k-points): 8.3 min (bands at 11 k-points) and 38 min (with a search for the band edges over many further k-points) on 16 vCPUs (AMD EPYC).", "Together these used 21 vCPU-hours."]}}